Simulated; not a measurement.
{"formula": "Cu2SbSe4", "space_group": "P-42m", "property": "optical response and colour of a metal", "method": {"name": "r²SCAN", "program": "dft", "known_error": "In our tests on 21 metals, its reflectance near 633 nm missed the measured one by 4 percentage points in the median, but by 19 to 28 in copper, TiN and AuAl₂, and in an earlier test by 38 in VN."}, "notes": ["The spectrum is that of independent particles, without local fields or spin–orbit coupling. The free electrons' damping isn't calculated, but taken as 0.1 eV. The transitions between bands are smeared by 0.1 eV, and their lifetimes, which would smooth peaks and dips, are left out.", "A reflectance is a flat surface's at normal incidence, and the colour is that of its mirror reflection in daylight. They and ε are means over polarisations. The film is free-standing and has that mean ε, and the sunlight is AM1.5G. The sphere is far smaller than the wavelength, and a value for a range is a mean over photon energy. The dip is the lowest clear local minimum from 390 to 750 nm, and its place is only rough.", "r²SCAN puts the filled d bands of Cu too high, so any transitions from them begin too low, in a true metal by some tenths of an eV.", "The lowest plasmon is taken as the first energy at which ε₁ rises through zero with an ε₂ under 2, or under 5 if that zero is sharp. The strongest peak of energy loss can lie far higher. Over 8 eV ε₁ often grazes zero, so the plasmon can be many eV wide, and another zero could have counted. Its energy hasn't been tested against measurement."], "values": {"unscreened_plasma_energy_of_free_electrons_eV": 2.78, "polarisation_of_plasmon_and_onset": "none, as they are those of the mean ε", "lowest_plasmon_eV": 17.47, "interband_onset_eV": null, "reflectance_percent": {"450 nm": 25, "550 nm": 22, "633 nm": 26, "650 nm": 26}, "permittivity_at_633_nm": {"ε1": 4.5, "ε2": 5.7}, "dip_in_reflectance": {"wavelength_nm": 550, "reflectance_percent": 22}, "interband_ε2": {"0.5 eV": 20, "0.75 eV": 8.7, "1 eV": 7.6, "1.25 eV": 5.3, "1.5 eV": 4.9, "2 eV": 5.5, "3 eV": 5.0, "5 eV": 7.0}, "colour_CIELAB": {"L*": 55, "a*": 4, "b*": -2, "C*": 5}, "sunlight_absorbed_by_an_opaque_piece_percent": 68, "daylight_through_a_10_nm_film_percent": 61, "width_of_hyperbolic_range_eV": 0.0, "absorption_of_a_small_sphere_in_water_um2_per_um3": {"400 to 700 nm": 12, "700 to 1350 nm": 13}, "mean_interband_ε2_from_800_to_2500_nm": 8.2}, "structure": {"cell": {"a": 5.609, "c": 5.378}, "sites": [["Cu", "2e", 0.5, 0, 0], ["Sb", "1b", 0.5, 0.5, 0.5], ["Se", "4n", 0.2292, 0.2292, 0.2455]], "relaxed_in": "r²SCAN", "starting_structure": "a calculated one from the Alexandria database"}, "ground_state": {"method": "r²SCAN", "program": "dft", "energy_above_hull_meV_per_atom": 65, "magnetic_order": "none"}, "notes_on_the_results": {"notes": ["The mean ε₁ first rises through zero at 1.22 eV, but with an ε₂ of 6.0 that is too damped to count as a plasmon. The lowest zero that is sharp, or has little loss, is the plasmon at 17.47 eV.", "Up to 8 eV, the mean ε₂ of the transitions between bands has local peaks of 7.4 at 3.8 eV and 7.5 at 6.8 eV. It is already over 1 at 0.3 eV, the lowest energy that is looked at, so no onset is given. A clear window, in which it stays under 1 just above the plasmon, is looked for only where the plasmon lies under 5 eV.", "Between 0.5 and 5 eV, a small sphere of it in water absorbs with its most prominent peak at 4.08 eV, where its cross-section for each volume is 36 μm² per μm³ and ε is 1.3 + 5.9i for the polarisation that absorbs most. The sphere's plasmon needs ε₁ near −3.5 and a small ε₂."]}, "run_times": {"this_property": ["r²SCAN single point with independent-particle optics (7 atoms, 360 k-points, 180-point k-mesh for the optics, 107 bands, k·p interpolation between the k-points): 83 s on 4 vCPUs (Intel Xeon)."]}}